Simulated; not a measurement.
{"subject": "Diffusion of one W adatom on bare ZrN(100)", "series": ["Adatoms on bare ZrN(100), in which the adatom changes", "W adatoms on bare faces of compounds and semiconductors, in which the substrate changes"], "substrate": "The cell has Zr₃₆N₃₆ and one adatom, in 9.71 × 9.71 Å at 90°, and is 22.4 Å high. The slab was cut from the bulk crystal, with 4 atomic layers. The lowest 2 are held at the bulk's places. Its lattice constants are r²SCAN+rVV10's. The clean slab was relaxed in each semilocal method, also from one random shake, which found nothing lower by over 0.02 eV.", "method": {"r²SCAN+rVV10": "Plane-wave PAW in the DFT code, with a cutoff of 510 eV (the middle of a smooth one), 3 × 3 k-points centred on Γ, Gaussian smearing of 0.15 eV extrapolated to zero, and a dipole correction. Spin is collinear, with a free moment. Each site and saddle is converged to 0.03 eV/Å on DFT's own forces, and each saddle's DFT curvature along its path is negative or nearly zero, unless a doubt says otherwise. Forces had an SCF tolerance of 1e-6 eV an atom, which is looser than the default. Each energy had the default, and the program's search for lower electronic states.", "rev-vdW-DF2": "Converged in the same way in the same cell, with a cutoff of 510 eV. Its points began at r²SCAN+rVV10's, and it had no search of its own for other sites or paths.", "RPBE": "Converged in the same way in the same cell, with a cutoff of 510 eV. r²SCAN+rVV10's points didn't give its barriers, so it had a search of its own, from those paths.", "search": "The learned potential PET-MAD-S v1.6.0 and then PET-OMat-S v1.0.0, corrected to this case's 15 r²SCAN+rVV10 points, proposed the structures. From 6 unlike places it found 2 sites and traced 1 path between sites. Exchange with the surface's atoms isn't covered. Every energy here is DFT's, but which sites a saddle joins, and the stability of each point in other directions, rest on that corrected potential.", "left_out": "The energies have no zero-point or thermal part, and no spin–orbit coupling. The cell is neutral, and the surface has no defects but those named."}, "known_errors": ["Against 87 measured barriers on flat faces, mostly of metals, r²SCAN+rVV10's median error is 26% (0.08 eV), more often too high than too low, which misses our mark of 20%. Between cases that share an adatom or a substrate and differ by over 0.1 eV, it has the right order in 169 of 186 pairs, with a mean error of 47% of the mean difference. The measurements have errors too, and those of different laboratories sometimes differ severalfold. Only 9 of them aren't on metals (Ge(001), Si(001), TiO2(110), graphene), and there the median error is 31% (0.09 eV), or 26% in PBEsol.", "Against 26 measured adsorption energies of metal atoms, nearly all on metals, r²SCAN+rVV10's median error is 26% (0.53 eV; always guessing the measured median gives 15%), and it binds too strongly in 21. That misses our mark of 10%.", "A harder search from other starts, begun on another potential, was made for 19 random cases of this sort (4 slower ones, on the less symmetric faces above all, had not ended, and may do worse). It changed 1 of 18 barriers by over 0.03 eV (+0.12 eV), and 3 more had a value in only one of the searches. Rearranged structures are only met by chance, and it met one over 0.1 eV below the usual search's lowest in 4 of those cases. In one its lowest site was 0.1 eV (3%) lower.", "Thicker or wider slabs of this sort weren't tried with an adatom."], "meanings": "An adsorption energy is from the clean slab and the free atom, and is negative where the atom binds. A barrier for hopping is the highest saddle on the lowest route that was found from the adatom's lowest site to a copy of it, less that site's energy. A structure counts as rearranged, and not as a site, if an atom of the slab has left its place, or if the adatom lies over 2 Å below where it would touch the slab from above (by covalent radii).", "doubts": ["Some of these results are doubtful; see the notes after them."], "energies_eV": {"barrier for hopping, in the easiest direction": {"r²SCAN+rVV10": 1.711, "rev-vdW-DF2": 1.592}, "adsorption energy": {"r²SCAN+rVV10": -3.988, "rev-vdW-DF2": -4.605, "RPBE": -3.482}}, "not_found": ["RPBE has no barrier for hopping in the easiest direction, as it didn't converge on a saddle at the top of the path."], "agreement_between_methods": ["The barrier for hopping spans 0.119 eV among these 2 methods, or 7% of their mean size.", "The adsorption energy spans 1.123 eV among these 3 methods, or 28% of their mean size.", "They agree on the sign of each energy that more than one of them gives."], "rates_per_second": {"about": "At 25, 100, 250 and 400 °C, for crossing one copy of that saddle from the site that its barrier counts from, by transition-state theory with no tunnelling or recrossing. Every method takes r²SCAN+rVV10's prefactors, which treat the adatom alone, on a held slab, as a quantum harmonic oscillator. The prefactors haven't been checked against measurements, and an error of 0.1 eV in a barrier changes a rate 49-fold at 25 °C and 5.6-fold at 400 °C.", "hopping, in the easiest direction": {"prefactor": "2.5e12, 2.5e12, 2.5e12, 2.5e12 (from vibrations of 2.4, 2.5 and 5.7 THz at the site, and 3.5 and 3.8 THz across the saddle)", "r²SCAN+rVV10": "3.1e-17, 2.0e-11, 8.3e-5, 3.9e-1", "rev-vdW-DF2": "3.1e-15, 8.0e-10, 1.2e-3, 3.0e0", "fastest_over_slowest": "1.0e2, 40, 14, 7.8"}}, "routes_in_r²SCAN+rVV10": {"barrier for hopping, in the easiest direction": "Routes of this height span the whole plane. On the corrected potential one of them has 1 move, of 3.2 Å, and advances by (-3.2, 0.0) Å."}, "sites_and_saddles_in_r²SCAN+rVV10": {"lowest site": {"nearest_neighbours_A": "1 N at 1.94, 4 Zr at 2.85", "height_over_the_clean_slab's_outermost_atom_A": 1.72, "most_displaced_atom_of_the_slab": "N, by 0.22 Å", "adatom's_Bader_charge_e": -0.57, "adatom's_Hirshfeld_moment_muB": 0.0, "change_in_the_work_function_eV": 0.28, "atoms_around_the_adatom_A": "W 0.00 0.00 0.00; N 0.00 0.00 -1.94; Zr -1.61 1.61 -1.72; Zr -1.61 -1.61 -1.72; Zr 1.61 -1.61 -1.72; Zr 1.61 1.61 -1.72; N -3.29 0.00 -1.81; N 3.29 0.00 -1.81; N 0.00 -3.29 -1.81; N 0.00 3.29 -1.81; Zr 0.00 0.00 -4.02"}, "saddle of the hop": {"energy_over_the_lowest_site_eV": 1.711, "nearest_neighbours_A": "1 N at 2.08, 1 N at 2.16, 2 Zr at 2.51", "height_over_the_clean_slab's_outermost_atom_A": 1.59, "most_displaced_atom_of_the_slab": "Zr, by 0.21 Å", "adatom's_Bader_charge_e": 0.14, "adatom's_Hirshfeld_moment_muB": 1.34, "cell's_moment_muB": 1.67, "change_in_the_work_function_eV": 0.75, "adatom's_rough_share_of_the_motion_along_the_path": 0.9, "atoms_around_the_adatom_A": "W 0.00 0.00 0.00; N 1.48 0.00 -1.46; N -1.58 0.00 -1.47; Zr -0.06 -1.83 -1.72; Zr -0.06 1.83 -1.72; Zr 3.21 -1.63 -1.70; Zr 3.21 1.63 -1.70; N 1.60 -3.30 -1.65; N 1.60 3.30 -1.65; Zr -3.31 -1.62 -1.70; Zr -3.31 1.62 -1.70; N -1.71 -3.30 -1.64; N -1.71 3.30 -1.64; Zr 1.56 0.00 -3.86"}}, "in_the_other_searches": {"RPBE": {"lowest site": {"nearest_neighbours_A": "1 N at 1.95, 3 Zr at 2.88, 1 Zr at 2.89", "size_of_the_adatom's_moment_muB": 0.0}}}, "clean_surface": {"work_function_eV": {"r²SCAN+rVV10": 2.27, "rev-vdW-DF2": 2.72, "RPBE": 2.16}, "top_layer's_d_band_centre_from_the_Fermi_level_eV": {"r²SCAN+rVV10": {"Zr": 1.39}}}, "free_atom": {"moment_muB": {"r²SCAN+rVV10": 6.0, "rev-vdW-DF2": 6.0, "RPBE": 6.0}, "note": "Each is that method's lowest state, while the real atom has 4 unpaired electrons (by ASE's table)."}, "notes_on_the_results": {"doubts": ["For the lowest site, saddle of the hop and clean slab, the program warned in r²SCAN+rVV10 that some electron density remains in the middle of the vacuum.", "For the lowest site, saddle of the hop and clean slab, the program warned in rev-vdW-DF2 that some electron density remains in the middle of the vacuum.", "For the lowest site and clean slab, the program warned in RPBE that some electron density remains in the middle of the vacuum."]}, "run_times": ["r²SCAN+rVV10 relaxation of a clean slab (72 atoms): 314 s on 16 vCPUs (AMD EPYC).", "search for sites and paths on the learned potential PET-MAD-S v1.6.0 (73 atoms): 54 s on 8 vCPUs (Intel Xeon).", "r²SCAN+rVV10 single points that steer the search in the DFT code, 4 runs (73 atoms): 167 to 859 s each on 16 vCPUs (AMD EPYC, Intel Xeon).", "search for sites and paths on the learned potential PET-OMat-S v1.0.0, corrected to the DFT points so far, 7 runs (73 atoms): 78 to 197 s each on 8 vCPUs (AMD EPYC).", "r²SCAN+rVV10 points that settle a minimum, and its search for lower states, in the DFT code (73 atoms): 1,437 s on 16 vCPUs (Intel Xeon).", "r²SCAN+rVV10 points that settle a saddle, and its search for lower states, in the DFT code (73 atoms): 1,683 s on 16 vCPUs (Intel Xeon).", "r²SCAN+rVV10 single point of a clean slab, with the search for lower states, in the DFT code (72 atoms): 300 s on 16 vCPUs (AMD EPYC).", "r²SCAN+rVV10 states of a free atom in the DFT code (1 atoms): 32 s on 8 vCPUs (AMD EPYC).", "r²SCAN+rVV10 single points for the adatom's vibrations in the DFT code, 2 runs (73 atoms): 735 to 1,379 s each on 16 vCPUs (AMD EPYC 9755, Intel Xeon).", "rev-vdW-DF2 relaxation of a clean slab, 2 runs (72 atoms): 18 to 188 s each on 16 vCPUs (AMD EPYC).", "rev-vdW-DF2 single point of a clean slab, with the search for lower states, in the DFT code (72 atoms): 168 s on 16 vCPUs (AMD EPYC).", "rev-vdW-DF2 states of a free atom in the DFT code (1 atoms): 27 s on 8 vCPUs (AMD EPYC).", "rev-vdW-DF2 points that settle a minimum, and its search for lower states, in the DFT code (73 atoms): 273 s on 16 vCPUs (AMD EPYC).", "rev-vdW-DF2 points that settle a saddle, and its search for lower states, in the DFT code (73 atoms): 2,367 s on 16 vCPUs (AMD EPYC 9755).", "RPBE relaxation of a clean slab, 2 runs (72 atoms): 15 to 161 s each on 16 vCPUs (AMD EPYC).", "RPBE single point of a clean slab, with the search for lower states, in the DFT code (72 atoms): 232 s on 16 vCPUs (AMD EPYC).", "RPBE states of a free atom in the DFT code (1 atoms): 16 s on 8 vCPUs (AMD EPYC).", "RPBE points that settle a minimum, and its search for lower states, in the DFT code (73 atoms): 284 s on 16 vCPUs (AMD EPYC).", "RPBE points that settle a saddle, and its search for lower states, in the DFT code, 3 runs (73 atoms): 196 to 265 s each on 16 vCPUs (AMD EPYC, Intel Xeon, Intel Xeon 6975P-C).", "RPBE single points that steer the search in the DFT code, 3 runs (73 atoms): 150 to 470 s each on 16 vCPUs (Intel Xeon, Intel Xeon 6975P-C)."]}